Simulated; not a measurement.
{"step": "H2* + I* → HI* + H*", "face": "TiN(100)", "about": "Part of a network of reactions for the thermal atomic layer deposition of TiN on itself. The slab was cut from the crystal at rev-vdW-DF2's lattice (a = 4.230 Å), and is 6.4 Å thick, with its lowest 50% of atoms held and N and Ti outermost. In rev-vdW-DF2 it had the lowest surface energy of 6 endings with the film's own formula, of 6 low-index faces that aren't polar, each in its smallest cell. In rev-vdW-DF2's tests of this slab with Cl, CO and an adatom, a finer k-mesh than the energies' moved an energy of adsorption by up to 0.03 eV (1.4%), a wider cell (where the site was the same) by 0.010 eV (0.5%), and more held layers by 0.12 eV (6.2%), where the percentages are of those energies' mean size. Its low work function can bring the program's warning of density in the vacuum, but 7.5 Å more vacuum moved the energies of NH₃, NH₂ and Br by under 0.001 eV (0.1% of their binding). Vibrations are taken on a rigid slab, so by the reduced mass the stretch of a bond to one of its N, other than H's, can be a quarter or more too low.", "method": "Plane-wave PAW DFT in our DFT code. rev-vdW-DF2 made the structures and vibrations, from starts that learned potentials proposed, and r²SCAN+rVV10, optB88-vdW and RPBE are single points on those structures. optB88-vdW is close kin to rev-vdW-DF2, so their agreement shows little, and RPBE has no dispersion, so it binds large fragments too weakly. A star marks what is adsorbed. Each fragment is alone in its cell on a clean face, where a film that grows is crowded and rough. Energies are electronic, with no zero-point energy unless they say so. The slab is Ti48N48, with its lowest 48 atoms held, in a cell of 1.07 nm² by 25 Å, with a dipole correction. Its k-mesh is 2×2 shifted for structures and 3×3 for energies, which are extrapolated from a Gaussian smearing of 0.2 eV. Each energy had a search for lower electronic states. rev-vdW-DF2's also tested for a magnet, and the other methods have spin only where it found one. Wavenumbers are with the slab held still, so by the reduced mass the stretch of a bond to one of its atoms is too low, by up to about half where that atom is much the lighter. Reactants and products are each at their lowest found, and apart, from runs that aren't among those timed here. For a metal complex that any cycle doses, a whole silane, H2, O2, O3 and N2O, that is only among the forms in which it lands from the gas. Atoms count as bonded within 1.22 times the sum of their covalent radii plus 0.1 Å, and hollows of different stacking aren't told apart.", "search": "The learned potential PET-MAD began 18 scans and 40 guesses with the bonds half made, and refined the lowest, which it also tried at 24 other places. Another learned potential climbed from 32 copies of the lowest tops. DFT tried 2 of the lowest paths, and a lower one may exist. Moves between sites and conformers are taken to be faster than the step. One calculator jumped between all these structures, which is the likely cause of any warning on its trajectory's energy.", "known_errors": ["Against 15 barriers of small molecules on Ru, Rh, Ir and NiAl, derived from measurements (three are those of functionals that match molecular beams, one of them RPBE), the mean absolute error was 0.41 eV (46% of the mean size) in rev-vdW-DF2, 0.50 (55%) in r²SCAN+rVV10, 0.35 (39%) in optB88-vdW and 0.16 (18%) in RPBE. On average rev-vdW-DF2 put the 7 from the gas 0.56 eV (77%) too low, the 5 splittings on the surface 0.29 eV (31%) too low and the 3 recombinations 0.28 eV (22%) too high. In rev-vdW-DF2, 29 differences between them of over 0.2 eV (0.87 on average) were 58% off, and 86% had the right sign. So rev-vdW-DF2 missed our pass mark (0.2 eV and 25%, with differences under 50% off and 85% right in sign). RPBE met it. Trends between faces are barely tested. No measured case had a halogen, a precursor or a large ligand, or was on Mo or a silicide.", "A random 162 steps were searched again on PET-MAD alone, about three times as hard and from another seed. In rev-vdW-DF2 its top was over 0.1 eV lower (about 14% of a typical barrier) in 24, and that much higher in 11. Only 10 of the lower ones were converged saddles that lead to the products, and those were at most 0.5 eV lower.", "As a test of the program alone, VASP made r²SCAN+rVV10 single points on the same structures for 1099 steps of smaller fragments without spin. Its barriers differed from our DFT code's by a mean 0.004 eV (0.6% of their mean size), and by at most 0.03."], "outcome": "On the lowest proposed path DFT found no saddle, and its products relaxed straight back to the reactants. The path may rise further, so the barrier is a lower bound for it. The top is no stationary point: DFT relaxed it with its reacting coordinates held where PET-MAD's path was highest, and with springs on any other bond within the adsorbate that was about to part.", "top_above_the_reactants_eV": {"rev-vdW-DF2": 1.81, "r²SCAN+rVV10": 1.93, "optB88-vdW": 1.83, "RPBE": 1.83, "range": "0.12 eV, 6% of their mean size (0.12 eV without RPBE)"}, "reaction_energy_eV": {"rev-vdW-DF2": 1.85, "r²SCAN+rVV10": 1.97, "optB88-vdW": 1.86, "RPBE": 1.84, "range": "0.13 eV, 7% of their mean size (0.12 eV without RPBE)", "signs": "agree"}, "rates": {"about": "By transition-state theory, at kT/h over the highest in free energy of the top and the two sides, with no tunnelling, diffusion or count of equivalent paths. Where two fragments meet, a constant is per site, and is to be multiplied by both coverages. The adsorbate's atoms vibrate harmonically on a rigid slab, with imaginary modes and those under 50 cm⁻¹ raised to that, which understates the entropy of what is loosely bound.", "°C": [200, 300, 400], "forward": {"rev-vdW-DF2_zero_point_change_to_the_top_eV": -0.06, "rev-vdW-DF2_prefactor_over_the_top_at_300_°C_per_s": "1.8e+12", "log10_rate_constant_per_s": {"rev-vdW-DF2": [-6.4, -3.1, -0.9], "r²SCAN+rVV10": [-7.7, -4.2, -1.8], "optB88-vdW": [-6.5, -3.3, -1.0], "RPBE": [-6.6, -3.3, -1.0], "range": [1.3, 1.1, 0.9], "range_without_RPBE": [1.3, 1.1, 0.9]}}, "backward": {"rev-vdW-DF2_zero_point_change_to_the_top_eV": -0.01, "rev-vdW-DF2_prefactor_over_the_top_at_300_°C_per_s": "4.0e+12", "log10_rate_constant_per_s": {"rev-vdW-DF2": [13.0, 13.0, 12.9], "r²SCAN+rVV10": [13.0, 13.0, 13.0], "optB88-vdW": [13.0, 13.0, 12.9], "RPBE": [12.7, 12.7, 12.7], "range": [0.3, 0.3, 0.3], "range_without_RPBE": [0.0, 0.0, 0.1]}}}, "in_rev-vdW-DF2": {"apart": {"H2*": "no bond to the slab", "I*": "I to 1 Ti", "H*": "H to 1 Ti", "HI*": "I to 1 Ti"}, "along_the_path": {"before": {"eV_against_the_top_on_the_structures_mesh": -1.9, "parting_H1–H2_Å": 0.77, "forming_H1–I3_Å": 2.93, "bonded": "I to 1 Ti"}, "top": {"eV_against_the_top_on_the_structures_mesh": 0.0, "parting_H1–H2_Å": 3.55, "forming_H1–I3_Å": 1.63, "bonded": "H to 1 Ti; I to 1 Ti"}}, "at_the_top": {"bonds_to_the_slab_Å": {"H2–Ti(s)": [1.78], "I3–Ti(s)": [3.15]}, "own_bonds_Å": {"H1–I3": 1.63}, "bader_charge_e": -0.52, "bader_charges_e": {"H1": -0.07, "H2": -0.51, "I3": 0.06}, "work_function_eV": {"clean": 3.17, "with_it": 3.43}, "d_band_centre_of_the_bonded_atoms_when_clean_eV": 0.79, "largest_move_of_a_slab_atom_Å": 0.21, "wavenumbers_cm-1": "43i 20 51 86 226 474 490 1448 2174", "structure_Å": "H1 0.00 0.00 4.11; H2 1.54 2.26 1.84; I3 -1.03 -0.38 2.90; Ti(s) 1.53 2.23 0.06; Ti(s) -0.12 -0.26 -0.11"}}, "notes": ["In rev-vdW-DF2, r²SCAN+rVV10, optB88-vdW the top lies below the reactants or the products, so the barrier is only the rise to the higher of those."], "run_times": ["a search for a fragment's poses with the learned potential PET-MAD (98 atoms): 130 s on 16 vCPUs (AMD EPYC).", "a search for a step's saddles with the learned potential PET-MAD (99 atoms): 1,201 s on 16 vCPUs (Intel Xeon).", "rev-vdW-DF2 search for a saddle and its ends in our DFT code, with the learned potential PET-MAD choosing the steps, 2 runs (99 atoms): 118 to 880 s each on 16 vCPUs (AMD EPYC).", "rev-vdW-DF2 relaxation of a slab in our DFT code (96 atoms): 72 s on 16 vCPUs (Intel Xeon).", "rev-vdW-DF2 single point on a slab in our DFT code, with a search for lower electronic states, 3 runs (96 to 99 atoms): 53 to 565 s each on 16 vCPUs (AMD EPYC, Intel Xeon).", "r²SCAN+rVV10 single point on a slab in our DFT code, with a search for lower electronic states, 2 runs (96 to 99 atoms): 141 to 248 s each on 16 vCPUs (AMD EPYC).", "optB88-vdW single point on a slab in our DFT code, with a search for lower electronic states, 2 runs (96 to 99 atoms): 53 to 76 s each on 16 vCPUs (AMD EPYC, Intel Xeon).", "RPBE single point on a slab in our DFT code, with a search for lower electronic states, 2 runs (96 to 99 atoms): 125 to 136 s each on 16 vCPUs (Intel Xeon).", "searches for saddles and their ends with a learned potential, and not DFT (99 atoms): 24 s on one shared H100.", "rev-vdW-DF2 force constants of an adsorbate by finite differences in our DFT code (99 atoms): 334 s on 16 vCPUs (AMD EPYC)."]}